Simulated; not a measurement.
{"formula": "Rb2UCl6", "space_group": "C2/m", "property": "magnetic ordering temperature, exchange couplings and magnons", "method": {"name": "r²SCAN+U (U = 1 eV on uranium) fit to collinear orders' energies, with a classical Monte Carlo", "program": "The DFT code and UppASD 6.0.2", "known_error": "Our tests had too few crystals with such spins to give its error."}, "notes": ["These values belong to the calculated collinear order, which may well not be the real one, and another order would have others.", "The couplings are from the energies of collinear orders, with the relaxed crystal held. 14 runs were made, in cells of up to 36 atoms. The k-meshes have 9 to 18 points.", "The Curie–Weiss temperature is much rougher than an ordering temperature, and can have the wrong sign where couplings compete.", "With the same couplings, quantum spins S would have mean-field and Curie–Weiss temperatures (S + 1)/S times as large as these classical ones.", "With a U the couplings and magnons may still be too strong. Classical spins order too low, which can hide that in the temperature.", "The remaining notes are on the crystal's structure and ground state.", "The ground state's moments on uranium are the spins alone, without the orbital moments that spin–orbit coupling brings. The real moments on uranium, and their order, may be quite different, or they may vanish.", "In our tests on UO₂, CeO₂ and CeF₃, the gap in r²SCAN+U was about 1 to 3 eV too narrow (against the measured gaps in Chen and Kaltsoyannis, J. Phys. Chem. C 126, 11426, 2022; Lukens et al., Chemical Science, 2023; and Itoh et al., Journal of Luminescence, 2009).", "With spin–orbit coupling a gap in r²SCAN+U is usually too narrow, so it needn't be nearer the real one than the gap without.", "r²SCAN+U can choose the wrong magnetic order, or give one to a crystal that really has none."], "caution": "Some of these results are doubtful; see the notes after them.", "values": {"curie_temperature_K": null}, "structure": {"cell": {"a": 12.886, "b": 7.355, "c": 7.649, "beta": 125.59}, "sites": [["Rb", "4i", 0.2416, 0, 0.7363], ["U", "2a", 0, 0, 0], ["Cl", "4i", 0.2464, 0, 0.1785], ["Cl", "8j", 0.0365, 0.2485, 0.2782]], "relaxed_in": "r²SCAN+U (U = 1 eV on uranium)", "starting_structure": "a calculated one, made by putting other elements into a structure from the Materials Project or the Crystallography Open Database and relaxing it with the learned potential PET-OMat"}, "ground_state": {"method": "r²SCAN+U", "program": "dft", "energy_above_hull_meV_per_atom": 0, "magnetic_order": "ferromagnetic", "kind_of_order_is_decided_in_this_method": false}, "notes_on_the_results": {"notes": ["Because of the f moments of U, none of the figures below is given as a value.", "They are fitted to E = −Σ J e·e over pairs of unit vectors, so a positive J favours parallel spins. There are 4 couplings, out to 7.6 Å, which take in those of longer bonds. The fit misses the energies by 0.00 meV per spin, where those energies span 0.05 meV per spin. The spins are U 2.0 μB, by the orders' net moments. Spin–orbit coupling is left out, and the functional describes the f moments of U badly, so what follows may be far from the truth.", "The chief couplings in meV, each with the first atom's number of such neighbours: U–U −0.01 (2 at 7.35 Å), 0.00 (4 at 7.42 Å), 0.00 (4 at 7.50 Å), 0.00 (2 at 7.65 Å).", "All of one atom's couplings add up to: U −0.01 meV.", "Cooled in UppASD, the model ends in a spiral or canted state, 0.03 meV per spin below this order. In that state the U–U pairs at 7.35 Å that are parallel in this order have a mean cosine of −0.99, and the U–U pairs at 7.50 Å that are parallel in this order have a mean cosine of +0.06.", "In a classical Monte Carlo (UppASD) the cooled state orders at 0.05 K, against 0.14 K in mean field. That state isn't the collinear order that was calculated. In one direction the order has next to no stiffness, so the Monte Carlo's figure depends much on the shape of the sample that was simulated, and isn't given as a value. The Curie–Weiss temperature is −0.06 K for these classical spins.", "The remaining notes are on the crystal's structure and ground state.", "The magnetic order is undecided, since the lowest states are too close to rank with confidence. The spins lie 7.4 Å or more apart and hardly couple, so they would be paramagnetic at all but the lowest temperatures.", "The gap depends on the order: in r²SCAN+U and on the same k-points, another state, with opposed spins and no net moment, has a gap that is 0.09 eV wider."]}, "run_times": {"this_property": ["r²SCAN+U single point, 8 runs (spin-polarised): from 12 s (18 atoms, 18 k-points) to 66 s (36 atoms, 12 k-points) on 16 vCPUs, summing to 3.7 min.", "r²SCAN+U single point, 6 runs (18 atoms, 18 k-points, spin-polarised): 30 to 54 s each on 4 vCPUs (Intel Xeon), summing to 4.3 min.", "UppASD, classical Heisenberg Monte Carlo temperature scan with the model's ground state (1 spin and 6 couplings per cell, supercells of some thousands of spins): 54 s on 16 vCPUs (AMD EPYC).", "Together these used 91 vCPU-minutes."]}}